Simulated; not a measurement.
{"title": "Selective deposition: HfCl₄ [hafnium tetrachloride] on a layer of the inhibitor aniline on bare RuO₂(110)", "layer": {"each_molecule_binds_by": "aniline → C₆H₆N* + H*", "molecules_in_the_full_cell": 2, "molecules_per_nm2": 1.7, "note": "The layer is taken as given here, whether or not it would form and last at a process's temperature."}, "notation": "A star marks what is bound to the surface, and an inhibitor's group is written as its formula in square brackets.", "series": [{"series": "Selective deposition: HfCl₄ [hafnium tetrachloride] on a layer of aniline on each surface", "what_changes": "the surface"}, {"series": "Selective deposition: each precursor on a layer of aniline on bare RuO₂(110)", "what_changes": "the precursor"}, {"series": "Selective deposition: HfCl₄ [hafnium tetrachloride] on a layer of each inhibitor on bare RuO₂(110)", "what_changes": "the inhibitor"}], "method": {"slab": "The slab was cut from the bulk crystal, with 3 trilayers. The lowest is held at the bulk's places. Learned potentials proposed the layer's packing. For this record DFT relaxed all but the 36 held atoms of the slab's 136 (Ru₃₆C₁₂H₁₄N₂O₇₂), in a periodic cell of 11.25 by 11.25 Å at 112° (1.18 nm²) that is 27.5 Å high. Those atoms and that height are the full layer's.", "dft": "Plane-wave PAW DFT, with a cutoff of 540 eV (around which the plane waves fade out), a 2×2 mesh of k-points shifted from Γ by 0.5 and 0.5 of a step, Gaussian smearing of 0.2 eV and a dipole correction. Each gas is one molecule in a box, at the same cutoff. Structures were converged on r²SCAN+rVV10's own forces, to 0.05 eV/Å, or at worst 0.1, unless a doubt says otherwise, by our optimiser, in which a learned potential only chooses the next point. Each energy is then a single point with a search for lower electronic states, magnetic ones included. That search keeps the slab's magnetic order. The values in optB88-vdW and rev-vdW-DF2 are such single points on r²SCAN+rVV10's structures, and not those methods' own minima or saddles.", "search": "The structures were proposed by the potential PET-MAD (PET-MAD-S 1.6, learned from r²SCAN without spin), with D3(BJ) added. For binding, the whole precursor was dropped on the layer from up to 32 starts, and the lowest were briefly annealed with the layer. A reaction's own start counts as bound too, unless the potential's way in to it has a hump that would hinder it. A lower start behind such a hump is noted, or listed as a reaction if it binds by over 1.8 eV. Each search's energies count from the lowest, in DFT, of a few forms of the layer alone, among them any lower one that it had itself made. These reactions were searched, unless a note says otherwise: the sort that is fastest on the clean face and up to two others, at the roomiest places that the layer leaves, and the likeliest of a few sorts of attack on the inhibitor. For each, the precursor was lowered into the layer from up to 32 starts, held with its bonds half made, and annealed. The lowest structures were climbed to saddles, or scanned along those bonds. Where the top was low, the precursor was also drawn back out by stages, to look for a higher point on its way in. DFT then converged the best path's top and its products, but didn't follow the path between them. A saddle has a negative curvature in DFT along the reacting bonds, and may have soft unstable motions besides. Where none was reached, the top is a structure that springs held, without the springs' energy, which can lie above or below the true saddle. Where the way in has a top too, the values are for the one whose free energy at 500 K is estimated to be higher, and each rate takes whichever is higher by its own method and temperature. A second learned potential also annealed some of the best structures, and its structure is used where DFT found that clearly lower. A lower pose or path, or another reaction altogether, may exist.", "states": "All of these are r²SCAN+rVV10's, unless a key names another method. An atom's number is its place in the cell, and a bonded neighbour is any atom within about 1.3 times the sum of the covalent radii, which at a saddle can be a mere contact. Energies count from the surface before the step, with any arriving gas far away. Atoms' moments are Hirshfeld's. The dipole is the whole cell's, and is positive where its positive end is on top. The room above a site is the mean distance to the inhibitors' nearest heavy atom from points 1.5, 3 and 4.5 Å above it, each counted up to 6 Å. Positions are those of the precursor and the atoms that hold it, with the vacuum along +z.", "rates": "Rates are by transition-state theory, from each named method's energies on r²SCAN+rVV10's structures, with a value for each temperature. The spread is the range of the methods' logarithms. rev-vdW-DF2 and optB88-vdW are close kin, so their agreement shows little. Gases are ideal, with their translation, rigid rotation, symmetry number and spin. Vibrations from the clean face are r²SCAN+rVV10's harmonic ones for the same sort of state without the inhibitor, so they leave out any entropy that crowding takes. Estimated vibrations come from a rule of ours, which turns a gas's rigid motions into soft vibrations and is fitted to calculated ones, so their prefactors are only typical ones. On 919 calculated states, most of them outside that fit, it misses the free energy's thermal part by 12% on average (about 13-fold in a rate at 280 °C), and by far more with bulky ligands, so it's shifted to match a like calculated state where there is one. Every site is taken to cover 0.2 nm², to match the calculated one, to ignore its neighbours and to trap each molecule that strikes it while it's empty. Desorption follows from that by detailed balance. “At once” marks a constant over kT/h, about 10¹³ s⁻¹, where this theory fails and no spread is given. A reaction's rate is how fast an unreacted site is converted for good, if that were its only reaction. A product can fall back until its by-product leaves, or until a further step uses it up, which is assumed to take a second. Only the time that a site spends unreacted is counted, so a rate can exceed that step's. The rate includes the wait for a molecule, so it can't exceed the collisions, and methods that all reach that limit may still differ on the barrier. Tunnelling, other conformers and a weakly bound molecule's free gliding are left out, so the spread isn't the whole error. These are single steps on an ideal face, and not rates of growth."}, "known_errors": ["This method's transition states missed our check against measurements: r²SCAN+rVV10 put 18 of 19, mostly of small molecules on silicon and metals, lower against the gas than experiments do, and was off by 0.38 eV on average (76% of their mean size, or 3.7 decades in a rate at 250 °C), and rev-vdW-DF2 by 0.30 eV (59%). A second check judged r²SCAN+rVV10's mean errors by pass marks that we fixed beforehand. Its measurements are mostly of small molecules, and its desorptions mostly of weakly bound ones, near 200 K. The 55 free-energy barriers to desorption from metals were 22% off, mostly too high, which passes, but is no better than guessing one value for all (rev-vdW-DF2 was 30% off, mostly too low, and misses). Without Au and Ag r²SCAN+rVV10's error is 32%, which would miss. The 31 on bare oxides and graphite were 18% off, which passes (rev-vdW-DF2 was 29% off, and misses). The 20 prefactors of desorption were 1.5 decades off, mostly too high, which only just passes, but is no better than guessing one value for all. The 16 free-energy barriers to a first reaction on metals were 26% off, mostly too low, which misses (rev-vdW-DF2 was 26% off, mostly too low, and misses). The 14 free-energy barriers to a layer's decomposition on metals were 51% off, mostly too high, which misses, and is no better than guessing one value for all (rev-vdW-DF2 was 50% off, and misses). The worst was four times too high, in a perfect layer that left its fragments no free site, and 3 more layers gave no value. The 10 chances that a precursor reacts at a collision were 4.2 decades off, too high in 8, which misses, and is no better than guessing one value for all (rev-vdW-DF2 was 4.0 decades off, too high in 8, and misses). About half of those references are our estimates from the dose that saturates a face, whereas the calculation is for its best site. The 12 chances that H₂ or CH₄ reacts at a collision with a metal were 1.6 decades off, too high in 12, which passes (rev-vdW-DF2 was 1.0 decades off, too high in 10, and passes). The 43 full layers' densities were 27% off, which misses. On metals the outcome was right for 42 of 43 molecules that react on heating, and 18 of 27 that leave whole, which misses. Another 5 of its slowest cases hadn't ended. No rate was checked for a precursor of Mo, Ru or Hf, on a native oxide, or for any precursor on a layer.", "The layer is one packing in a small periodic cell, on an ideal slab, and a missing molecule repeats in every cell. A real layer has a range of gaps, and boundaries and dirt, and can spread aside to make room. A co-reactant can also change it, as by hydrolysing a silane's remaining ligands. So these numbers don't say whether a real film grows. No barrier in a layer has been checked against a measurement.", "Forty cases on layers were searched again, from another seed and with twice the effort. In r²SCAN+rVV10, 76 bound states moved by 0.06 eV on average (5% of the binding), and three were lower by 0.2 to 0.9 eV. 126 reactions' tops moved by 0.15 eV (13% of their mean distance from the gas's level): 12 were lower by 0.2 to 1.3 eV, and 14 higher by 0.2 to 1.0. So the fastest rate at 250 °C moved over a hundredfold on 17 of 75 faces. Both searches share their potentials and their rules for sites, and can miss the same path.", "Outside the rates, energies are electronic ones, extrapolated to no smearing, with no zero-point, thermal or entropy terms and no spin–orbit coupling. They hold for this slab and coverage, and the slab's size wasn't varied for this case.", "These are calculated steps on ideal slabs, and no forecast of whether or where a film grows, even where the methods agree. A rule that we built on such steps called 22 of 50 published cases of selective deposition rightly (44%), where always saying “no selectivity” gets 25."], "on_the_full_layer": {"the_layer_alone": {"room_above_the_roomiest_site_Å": 4.5, "moments_muB": {"cell": 8.61}, "work_function_eV": 4.57, "cell's_moment_by_method_muB": {"r²SCAN+rVV10": 8.6, "rev-vdW-DF2": 4.4, "optB88-vdW": 4.7}, "dipole_e_Å": 0.8}, "binding": {"value": {"quantity": "adsorption energy of the whole precursor, which is negative where it binds", "eV": {"r²SCAN+rVV10": -3.04, "optB88-vdW": -2.85, "rev-vdW-DF2": -2.55}, "agreement": "The slab's 3 methods with dispersion agree on the sign, and span 0.49 eV, or 16% of r²SCAN+rVV10's value."}, "held_by": "bonding of its Hf to the face's O, bonding of its Cl to the face's Ru and hydrogen bonding of its Cl to an inhibitor's H", "shortest_distances_Å": {"its Cl to an inhibitor's H": 2.4, "its Cl to the face's Ru": 2.52, "its Hf to the face's O": 1.91}, "height_of_its_Hf_above_the_undisturbed_layer's_highest_heavy_atom_Å": -1.0, "bader_charge_of_the_bound_molecule_e": -0.13, "notes": ["In optB88-vdW the atoms' moments differ much from r²SCAN+rVV10's in the bound precursor and the layer alone.", "In rev-vdW-DF2 the atoms' moments differ much from r²SCAN+rVV10's in the bound precursor and the layer alone."]}, "reactions": [{"sort": "scission of its Hf–Cl bond", "equation": "HfCl₄ → HfCl₃* + Cl*", "outcome": "DFT converged a saddle.", "doubts": ["Some of these results are doubtful; see the notes after them."], "values": [{"quantity": "energy of the saddle, from the layer and the gas apart", "eV": {"r²SCAN+rVV10": -2.68, "optB88-vdW": -2.85, "rev-vdW-DF2": -2.6}, "agreement": "The slab's 3 methods with dispersion agree on the sign, and span 0.25 eV, or 9% of r²SCAN+rVV10's value."}, {"quantity": "barrier, from the bound precursor to the saddle", "eV": {"r²SCAN+rVV10": 0.36, "optB88-vdW": 0.0, "rev-vdW-DF2": -0.05}, "agreement": "The slab's 3 methods with dispersion disagree on the sign, and span 0.41 eV, or 114% of r²SCAN+rVV10's value."}, {"quantity": "that top less the same reaction's on the clean face, each from its own reactants apart, in its own cell and at its own best site, which needn't be the same one", "eV": {"r²SCAN+rVV10": 0.48, "optB88-vdW": 0.31, "rev-vdW-DF2": 0.38}, "agreement": "The slab's 3 methods with dispersion agree on the sign, and span 0.17 eV, or 35% of r²SCAN+rVV10's value."}, {"quantity": "reaction energy with all the products on the surface, from the layer and the gas apart", "eV": {"r²SCAN+rVV10": -2.98, "optB88-vdW": -3.05, "rev-vdW-DF2": -2.81}, "agreement": "The slab's 3 methods with dispersion agree on the sign, and span 0.24 eV, or 8% of r²SCAN+rVV10's value."}], "notes": ["optB88-vdW's values are less sure, since the program warned of the products on the surface (changed order, unconfirmed state).", "In optB88-vdW the atoms' moments differ much from r²SCAN+rVV10's in the reaction's top, the products on the surface and the layer alone.", "In rev-vdW-DF2 the atoms' moments differ much from r²SCAN+rVV10's in the reaction's top, the products on the surface and the layer alone."], "states": [{"state": "the reaction's top", "energy_eV": -2.68, "lengths_Å": {"Hf137–Cl138": 2.93, "Cl138–Ru79": 2.51}, "height_of_its_Hf_above_the_undisturbed_layer's_highest_heavy_atom_Å": -1.5, "bonded_neighbours_Å": {"Ru79": "O67 1.93, O100 1.97, O101 1.98, O93 1.99, O91 2.01, Cl138 2.51", "Hf137": "O107 2.02, O106 2.08, Cl141 2.40, Cl139 2.41, Cl140 2.65, Cl138 2.93", "Cl138": "Ru79 2.51, Hf137 2.93"}, "bader_charges_e": {"Ru79": 1.75, "Hf137": 2.54, "Cl138": -0.62}, "moments_muB": {"cell": 9.37, "Ru79": -0.96, "Hf137": 0.0, "Cl138": -0.02}, "work_function_eV": 5.28, "dipole_e_Å": 0.35}, {"state": "the products on the surface", "energy_eV": -2.98, "lengths_Å": {"Hf137–Cl138": 4.33, "Cl138–Ru79": 2.3}, "height_of_its_Hf_above_the_undisturbed_layer's_highest_heavy_atom_Å": -1.6, "bonded_neighbours_Å": {"Ru79": "O67 1.94, O101 1.98, O91 1.99, O100 1.99, O93 2.00, Cl138 2.30", "Hf137": "O106 2.00, O107 2.07, Cl141 2.36, Cl139 2.40, Cl140 2.58", "Cl138": "Ru79 2.30"}, "bader_charges_e": {"Ru79": 1.79, "Hf137": 2.51, "Cl138": -0.5}, "moments_muB": {"cell": 9.18, "Ru79": -1.05, "Hf137": 0.0, "Cl138": -0.1}, "work_function_eV": 5.15, "dipole_e_Å": 0.43}], "positions_Å": {"the reaction's top": "O67 7.92 6.11 11.62; Ru79 7.83 6.10 13.55; Ru83 4.31 0.90 13.49; O91 9.83 6.24 13.69; O93 7.24 8.00 13.58; O100 5.88 5.95 13.37; O101 8.48 4.23 13.61; O106 3.69 5.16 14.85; O107 6.12 3.44 14.79; Hf137 4.84 4.09 16.21; Cl138 7.04 6.01 15.93; Cl139 3.02 4.58 17.73; Cl140 4.31 1.50 16.04; Cl141 6.19 3.58 18.13"}, "notes_on_the_results": {"doubts": ["Its saddle wasn't followed down to the reactants and the products.", "The search moved inhibitors by up to 2.1 Å across the face, and the energies include that. No barrier to those moves was calculated, so the layer may block more than this shows."]}}], "not_searched": ["No further reaction was searched, since in the learned potential the precursor reacts freely with the face itself."], "rates": {"celsius": [150, 250, 350], "gas_pressure_Pa": 10, "log10_collisions_with_a_site_per_second": [4.2, 4.1, 4.1], "the_whole_molecule": {"vibrations": "estimated", "entropy_of_adsorption_J_per_mol_K_at_250_C_and_1_bar": -199, "desorption": {"log10_prefactor_per_second_at_250_C": 18.3, "arrhenius_activation_energy_eV_at_250_C": {"r²SCAN+rVV10": 2.98, "rev-vdW-DF2": 2.48, "optB88-vdW": 2.78}, "log10_rate_constant_per_second": {"r²SCAN+rVV10": [-17.2, -10.4, -5.8], "rev-vdW-DF2": [-11.3, -5.6, -1.8], "optB88-vdW": [-14.9, -8.5, -4.2], "spread": [5.9, 4.8, 4.0]}}, "log10_share_of_sites_taken_if_it_did_not_react": {"r²SCAN+rVV10": [0.0, 0.0, 0.0], "rev-vdW-DF2": [0.0, 0.0, 0.0], "optB88-vdW": [0.0, 0.0, 0.0], "spread": [0.0, 0.0, 0.0]}}, "reactions": [{"equation": "HfCl₄ → HfCl₃* + Cl*", "note": "By r²SCAN+rVV10 at 150 °C its product mostly falls back, so its rate rests on the assumed further step, and would be higher if that is quicker.", "vibrations": "from the clean face and estimated", "over_its_transition_state_from_the_bound_molecule": {"log10_prefactor_per_second_at_250_C": 13.1, "arrhenius_activation_energy_eV_at_250_C": {"r²SCAN+rVV10": 0.41, "optB88-vdW": 0.04}, "log10_rate_constant_per_second": {"r²SCAN+rVV10": [8.3, 9.2, 9.8], "rev-vdW-DF2": ["at once", "at once", "at once"], "optB88-vdW": [12.6, 12.7, 12.8]}}, "log10_reverse_rate_constant_per_second": {"r²SCAN+rVV10": [9.4, 10.1, 10.5], "rev-vdW-DF2": [10.4, 10.9, 11.3], "optB88-vdW": [10.6, 11.1, 11.4], "spread": [1.2, 1.0, 0.9]}, "log10_rate_of_first_reaching_its_product_per_site_per_second": {"r²SCAN+rVV10": [4.2, 4.1, 4.1], "rev-vdW-DF2": [4.2, 4.1, 4.1], "optB88-vdW": [4.2, 4.1, 4.1], "spread": [0.0, 0.0, 0.0]}, "log10_rate_per_site_per_second": {"r²SCAN+rVV10": [-1.1, -0.9, -0.7], "rev-vdW-DF2": [2.7, 2.2, 1.9], "optB88-vdW": [2.0, 1.6, 1.4], "spread": [3.8, 3.1, 2.6]}}]}}, "on_the_layer_with_one_molecule_missing": {"the_layer_alone": {"room_above_the_roomiest_site_Å": 5.2, "moments_muB": {"cell": 9.49}, "work_function_eV": 4.92, "cell's_moment_by_method_muB": {"r²SCAN+rVV10": 9.5, "rev-vdW-DF2": 5.2, "optB88-vdW": 5.7}, "dipole_e_Å": 0.57}, "binding": {"value": {"quantity": "adsorption energy of the whole precursor, which is negative where it binds", "eV": {"r²SCAN+rVV10": -3.4, "optB88-vdW": -3.4, "rev-vdW-DF2": -3.2}, "agreement": "The slab's 3 methods with dispersion agree on the sign, and span 0.20 eV, or 6% of r²SCAN+rVV10's value."}, "held_by": "bonding of its Hf to the face's O, bonding of its Cl to the face's Ru and hydrogen bonding of its Cl to an inhibitor's H", "shortest_distances_Å": {"its Cl to the face's Ru": 2.37, "its Hf to the face's O": 2.06}, "height_of_its_Hf_above_the_undisturbed_layer's_highest_heavy_atom_Å": -1.5, "bader_charge_of_the_bound_molecule_e": 0.09, "notes": ["In optB88-vdW the atoms' moments differ much from r²SCAN+rVV10's in the bound precursor and the layer alone.", "In rev-vdW-DF2 the atoms' moments differ much from r²SCAN+rVV10's in the bound precursor and the layer alone."]}, "reactions": [{"sort": "scission of its Hf–Cl bond", "equation": "HfCl₄ → HfCl₃* + Cl*", "outcome": "Its products didn't keep their bonds as DFT relaxed them."}], "not_searched": ["No further reaction was searched, since in the learned potential the precursor reacts freely with the face itself."], "note_on_the_rates": "The bound precursor hardly leaves at these temperatures, so its metal is taken up however slowly it then reacts.", "rates": {"celsius": [150, 250, 350], "gas_pressure_Pa": 10, "log10_collisions_with_a_site_per_second": [4.2, 4.1, 4.1], "the_whole_molecule": {"vibrations": "estimated", "entropy_of_adsorption_J_per_mol_K_at_250_C_and_1_bar": -199, "desorption": {"log10_prefactor_per_second_at_250_C": 18.3, "arrhenius_activation_energy_eV_at_250_C": {"r²SCAN+rVV10": 3.33, "rev-vdW-DF2": 3.13, "optB88-vdW": 3.34}, "log10_rate_constant_per_second": {"r²SCAN+rVV10": [-21.4, -13.8, -8.7], "rev-vdW-DF2": [-19.0, -11.9, -7.1], "optB88-vdW": [-21.5, -13.9, -8.7], "spread": [2.5, 2.0, 1.6]}}, "log10_share_of_sites_taken_if_it_did_not_react": {"r²SCAN+rVV10": [0.0, 0.0, 0.0], "rev-vdW-DF2": [0.0, 0.0, 0.0], "optB88-vdW": [0.0, 0.0, 0.0], "spread": [0.0, 0.0, 0.0]}}}, "notes_on_the_results": {"doubts": ["No reaction with lasting products was found, which doesn't show that there is none."]}}, "notes_on_the_results": {"doubts": ["This slab's lowest state is magnetic in r²SCAN+rVV10, and more weakly so in RPBE, which wasn't checked against a measurement."]}, "run_times": ["annealing of the layer with the learned potential PET-MAD and D3(BJ), 2 runs (122 to 136 atoms): 217 to 329 s each on 16 vCPUs (AMD EPYC).", "search for the precursor's poses on the layer with the learned potential PET-MAD and D3(BJ), 2 runs (127 to 141 atoms): 554 to 755 s each on 16 vCPUs (AMD EPYC).", "search for the precursor's reaction in the layer with the learned potential PET-MAD and D3(BJ), 2 runs (127 to 141 atoms): 1,764 to 2,480 s each on 16 vCPUs (AMD EPYC).", "r²SCAN+rVV10 relaxation of a molecule in the DFT code, with the learned potential PET-MAD choosing the steps (5 atoms): 19 s on 8 vCPUs (AMD EPYC).", "r²SCAN+rVV10 single point of a molecule in the DFT code, with a search for lower electronic states (5 atoms): 35 s on 8 vCPUs (AMD EPYC).", "r²SCAN+rVV10 relaxation, with the learned potential PET-MAD choosing the steps, 8 runs (122 to 141 atoms): 318 to 3,167 s each on 16 vCPUs (AMD EPYC, Intel Xeon).", "anneals by molecular dynamics, and relaxations with a learned potential, and not DFT, 4 runs (127 to 141 atoms): 142 to 210 s each on one shared H100.", "r²SCAN+rVV10 single point, with a search for lower electronic states, 6 runs (122 to 141 atoms): 401 to 2,020 s each on 16 vCPUs (AMD EPYC, Intel Xeon).", "r²SCAN+rVV10 search for a saddle in the DFT code, with the learned potential PET-MAD choosing the steps, 2 runs (141 atoms): 2,086 to 2,981 s each on 16 vCPUs (AMD EPYC, Intel Xeon).", "rev-vdW-DF2 single point, with a search for lower electronic states, 6 runs (122 to 141 atoms): 437 to 2,275 s each on 16 vCPUs (AMD EPYC, Intel Xeon).", "optB88-vdW single point, with a search for lower electronic states, 6 runs (122 to 141 atoms): 396 to 2,590 s each on 16 vCPUs (AMD EPYC, Intel Xeon).", "rev-vdW-DF2 single point of a molecule in the DFT code, with a search for lower electronic states (5 atoms): 25 s on 8 vCPUs (AMD EPYC).", "optB88-vdW single point of a molecule in the DFT code, with a search for lower electronic states (5 atoms): 25 s on 8 vCPUs (AMD EPYC)."]}